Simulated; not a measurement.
{"title": "Hf dissolved in V₂N", "series": ["Guests in V₂N, on the V site", "Hf in conducting nitrides, on a metal's site"], "method": "Plane-wave PAW DFT in our DFT code, in a neutral periodic cell of the ideal crystal, of fixed size, at 0 K, with no zero-point energy or spin–orbit coupling. The learned potential PET-MAD-S 1.6 proposed starting structures, and gives none of the values. r²SCAN relaxed them with quicker settings: a 2×2×2 k-mesh, a smearing of 0.2 eV, coarser grids, larger cores for a host's late metals, and plane waves that fade out around 390 eV. r²SCAN's energies are single points at those structures, on a 6×6×6 mesh (interpolated from a coarser one) with that cutoff at 510 eV and a search for lower electronic and magnetic states, and are extrapolated from a smearing of 0.1 eV to none. PBEsol, RPBE and optB86b-vdW gave single points on the coarse mesh, with spin only where r²SCAN has moments and with those structures stretched to each one's own lattice, and take r²SCAN's correction for the mesh.", "definitions": "A solution energy is that of putting one guest atom in the crystal, and is positive where that costs energy. The guest comes from hexagonal close-packed Hf. A removed host atom goes to a reservoir at either of two limits. Each is where the host meets that pure element (body-centred cubic V; N₂ gas) or, if that comes first, where the other element's vacancies cost nothing. Each method has its own limits, which are named as in r²SCAN. These are outer bounds, which ignore antisites, the host's other compounds and any that the guest would form. A relaxation volume is by how much the defect would swell the crystal at a fixed shape (which the bulk modulus also assumes), from the cell's pressure. The strain energy is roughly what that swelling would take off the solution energy, and hasn't been taken off. A route's highest saddle includes the making of any vacancy, and so is its activation energy in equilibrium, along its easiest direction. Routes and sites that aren't listed aren't compared, and may be lower.", "known_errors": "These solution energies haven't been checked against measurements. In compounds, activation energies were on average 51% off the measured ones, and 9 of 10 were too high. That misses our mark for the values. In tests, a final mesh 1.6 times as dense moved 9 solution energies by 0.03 eV on average (0.9% of their size, and 0.06 eV at most). Cells of twice the size moved 15 solution energies by 0.05 eV on average (1.4% of their size, and 0.19 eV at most). VASP in our DFT code's place moved 9 solution energies by 0.01 eV on average (0.3% of their size, and 0.03 eV at most).", "host": {"name": "V₂N", "structure": "ε-Fe₂N type, a hexagonal metal with half its octahedral holes filled", "space_group": "P-31m (162)", "r²SCAN lattice constants, Å": [4.876, 4.876, 4.515], "r²SCAN bulk modulus, GPa": 287, "supercell": "108 sites, at least 10.75 Å from their images", "formation energy, eV per atom": {"r²SCAN": -1.1, "PBEsol": -1.12, "RPBE": -0.85, "optB86b-vdW": -1.1}, "r²SCAN mean Bader charges, e": {"V": 0.89, "N": -1.79}, "r²SCAN chemical potentials, in eV from the pure elements'": {"V-rich": {"V": 0.0, "N": -3.29}, "N-rich": {"V": -1.64, "N": 0.0}}}, "sites": {"on the V site": {"solution energy, eV": {"against pure V": {"r²SCAN": 0.37, "PBEsol": 0.41, "RPBE": 0.38, "optB86b-vdW": 0.35}, "V-rich": {"r²SCAN": 0.37, "PBEsol": 0.41, "RPBE": 0.38, "optB86b-vdW": 0.35}, "N-rich": {"r²SCAN": -1.27, "PBEsol": -1.28, "RPBE": -0.9, "optB86b-vdW": -1.29}}, "agreement": "r²SCAN, PBEsol, RPBE and optB86b-vdW put its value against pure V from 0.35 to 0.41 eV, a spread of 16% of r²SCAN's value.", "in r²SCAN": {"guest's nearest atoms' distances, Å": {"N": [2.1, 2.1, 2.1]}, "guest's Bader charge, e": 1.33, "guest's Bader volume, Å³": 12.9, "guest's moment, μB": 0.0, "relaxation volume, Å³": 7.3, "those distances in the perfect crystal, Å": {"N": [1.98, 1.98, 1.98]}, "guest's distance from the site, Å": 0.03, "largest move of a host atom, Å": 0.13, "strain energy of the fixed cell, eV": 0.04, "atoms around the guest (x y z from it, Å)": "N -0.87 1.51 1.16; N 1.70 0.00 -1.24; N -0.85 -1.47 -1.24; V 0.82 -1.42 2.24; V 0.81 1.45 2.24; V -1.66 0.02 2.24; V 2.48 -1.40 -0.03; V -0.03 -2.85 -0.03; V 0.81 -1.40 -2.35; V 2.47 1.45 -0.08; V -2.49 -1.41 -0.08; V 0.02 2.89 0.00; V -2.51 1.43 0.00; V 0.86 1.43 -2.37; V -1.67 -0.03 -2.37; N 1.62 -2.81 1.08; N 1.62 2.84 -1.19; N -3.27 0.02 -1.19"}}}, "compared": {"V-rich": {"each route's highest saddle over the guest on its lowest site, eV": {"by V vacancies": {"r²SCAN": 5.14, "PBEsol": 5.45, "RPBE": 4.78, "optB86b-vdW": 5.22}}}, "N-rich": {"each route's highest saddle over the guest on its lowest site, eV": {"by V vacancies": {"r²SCAN": 3.5, "PBEsol": 3.77, "RPBE": 3.5, "optB86b-vdW": 3.57}}}}, "run_times": ["r²SCAN relaxation of the perfect supercell, in our DFT code (108 atoms): 55 s on 16 vCPUs (AMD EPYC).", "r²SCAN single points at the full cutoff, on the fine mesh with a search for lower electronic states, and on the coarse mesh, in our DFT code (108 atoms): 657 s on 16 vCPUs (AMD EPYC).", "single points in PBEsol, RPBE, optB86b-vdW, in our DFT code (108 atoms): 103 s on 8 vCPUs (AMD EPYC).", "relaxations of a reference crystal or molecule in each functional, in our DFT code, 8 runs (1 to 9 atoms): 8 to 49 s each on 8 vCPUs (AMD EPYC).", "a search for single sites' forms with the learned potential PET-MAD-S 1.6, which only proposes structures (108 atoms): 59 s on 4 vCPUs (Intel Xeon).", "r²SCAN relaxations of one site, in our DFT code (108 atoms): 101 s on 8 vCPUs (AMD EPYC 9755).", "r²SCAN single points at the full cutoff, on the fine mesh with a search for lower electronic states, and on the coarse mesh, in our DFT code (108 atoms): 35 s on one H100.", "single points in PBEsol, RPBE, optB86b-vdW, in our DFT code (108 atoms): 17 s on one H100."]}